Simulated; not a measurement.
{"formula": "ScTiB4", "space_group": "Immm", "property": "optical response and colour of a metal", "method": {"name": "r²SCAN", "program": "dft", "known_error": "In our tests on 21 metals, its reflectance near 633 nm missed the measured one by 4 percentage points in the median, but by 19 to 28 in copper, TiN and AuAl₂, and in an earlier test by 38 in VN."}, "notes": ["The spectrum is that of independent particles, without local fields or spin–orbit coupling. The free electrons' damping isn't calculated, but taken as 0.1 eV. The transitions between bands are smeared by 0.1 eV, and their lifetimes, which would smooth peaks and dips, are left out.", "A reflectance is a flat surface's at normal incidence, and the colour is that of its mirror reflection in daylight. They and ε are means over polarisations. The film is free-standing and has that mean ε, and the sunlight is AM1.5G. The sphere is far smaller than the wavelength, and a value for a range is a mean over photon energy.", "The lowest plasmon is taken as the first energy at which ε₁ rises through zero with an ε₂ under 2, or under 5 if that zero is sharp. The strongest peak of energy loss can lie far higher. Over 8 eV ε₁ often grazes zero, so the plasmon can be many eV wide, and another zero could have counted. Its energy hasn't been tested against measurement."], "values": {"unscreened_plasma_energy_of_free_electrons_eV": 5.1, "least_unscreened_plasma_energy_over_polarisations_eV": 4.98, "polarisation_of_plasmon_and_onset": "none, as they are those of the mean ε", "lowest_plasmon_eV": 21.33, "interband_onset_eV": null, "reflectance_percent": {"450 nm": 48, "550 nm": 50, "633 nm": 46, "650 nm": 46}, "permittivity_at_633_nm": {"ε1": 9.2, "ε2": 17}, "interband_ε2": {"0.5 eV": 12, "0.75 eV": 18, "1 eV": 8.1, "1.25 eV": 6.0, "1.5 eV": 11, "2 eV": 18, "3 eV": 12, "5 eV": 11}, "colour_CIELAB": {"L*": 75, "a*": -3, "b*": 1, "C*": 3}, "sunlight_absorbed_by_an_opaque_piece_percent": 49, "daylight_through_a_10_nm_film_percent": 24, "width_of_hyperbolic_range_eV": 0.0, "absorption_of_a_small_sphere_in_water_um2_per_um3": {"400 to 700 nm": 14, "700 to 1350 nm": 8.7}, "mean_interband_ε2_from_800_to_2500_nm": 11}, "structure": {"cell": {"a": 3.078, "b": 5.337, "c": 6.751}, "sites": [["Sc", "2a", 0, 0, 0], ["Ti", "2c", 0.5, 0.5, 0], ["B", "8l", 0, 0.3337, 0.2489]], "relaxed_in": "r²SCAN", "starting_structure": "a calculated one from the Alexandria database"}, "ground_state": {"method": "r²SCAN", "program": "dft", "energy_above_hull_meV_per_atom": 20, "magnetic_order": "none"}, "notes_on_the_results": {"notes": ["The free electrons' plasma energy is 5.10 eV (5.1 along a, 5.0 along b and 5.3 along c). The mean ε₁ first rises through zero at 1.23 eV, but with an ε₂ of 7.2 that is too damped to count as a plasmon. The lowest zero that is sharp, or has little loss, is the plasmon at 21.33 eV. By axis, the lowest plasmons are: none under 8 eV (a zero at 1.21 eV is too damped) along a, none under 8 eV (a zero at 1.27 eV is too damped) along b and 1.20 eV along c.", "Up to 8 eV, the mean ε₂ of the transitions between bands has local peaks of 20 at 0.7 eV and 19 at 2.2 eV. It is already over 1 at 0.3 eV, the lowest energy that is looked at, so no onset is given. A clear window, in which it stays under 1 just above the plasmon, is looked for only where the plasmon lies under 5 eV.", "At 633 nm, depending on the polarisation, it reflects 47% along a, 49% along b and 43% along c, a contrast of 6 points.", "Between 0.5 and 5 eV, a small sphere of it in water absorbs with its most prominent peak at 1.15 eV, where its cross-section for each volume is 18 μm² per μm³ and ε is −2.5 + 4.3i for the polarisation that absorbs most. By 5 eV that cross-section has risen further, to 40. The sphere's plasmon needs ε₁ near −3.5 and a small ε₂.", "From 4.97 eV to 8 eV, the highest that is looked at, ε₁ is negative for one polarisation and positive for another, and that is the widest of several such stretches. But to count as hyperbolic it has to be larger in size than ε₂ in both, and no such range is 0.05 eV wide. Within that stretch it comes nearest at 5.32 eV, where ε is 1.6 + 7.1i along a, 1.9 + 7.4i along b and −2.6 + 9.3i along c.", "The remaining notes are on the crystal's structure and ground state.", "Another structure of this formula, one from OQMD in space group P6/mmm, lies 18 meV per atom below the crystal."]}, "run_times": {"this_property": ["r²SCAN single point with independent-particle optics (6 atoms, 1,152 k-points, 48 bands, k·p interpolation between the k-points): 37 s on 4 vCPUs (Intel Xeon)."]}}